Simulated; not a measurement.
{"formula": "Rb2UAs2S6", "space_group": "C2/m", "property": "band gap", "method": {"name": "HSE06, without phonons or spin–orbit coupling, but for the values that name the coupling", "program": "dft", "known_error": "In our three tests on gaps that end in an empty f level, HSE06 without spin–orbit coupling lay 0 to 1.1 eV above the measured optical gap."}, "notes": ["The change that spin–orbit coupling makes to the gap is from HSE06 made self-consistent with it.", "Coordinates of k are in the reciprocal axes of the conventional cell."], "values": {"band_gap_eV": 1.77, "gap_type": "indirect", "valence_top_at": "zone-boundary point k = (0.5, 0.5, 0)", "conduction_bottom_at": "zone-boundary point k = (0.5, 0.5, −0.5)", "least_direct_gap_eV": 1.96, "least_direct_gap_at": "zone-boundary point k = (0.5, 0.5, 0)", "band_gap_with_spin_orbit_eV": 1.59, "least_direct_gap_with_spin_orbit_eV": 1.72}, "structure": {"cell": {"a": 14.497, "b": 6.959, "c": 6.992, "beta": 113.45}, "sites": [["Rb", "4i", 0.2548, 0, 0.7769], ["U", "2a", 0, 0, 0], ["As", "4i", 0.4686, 0, 0.6413], ["S", "4i", 0.1687, 0, 0.2604], ["S", "8j", 0.0713, 0.262, 0.8175]], "relaxed_in": "r²SCAN+rVV10", "starting_structure": "a calculated one from the Alexandria database"}, "ground_state": {"method": "r²SCAN+rVV10", "program": "dft", "energy_above_hull_meV_per_atom": 94, "band_gap_eV": 0.92, "band_gap_with_spin_orbit_eV": 0.72, "magnetic_order": "none"}, "run_times": {"this_property": ["HSE06 single point with band energies, 2 runs (11 atoms): 50 s (16 k-points, bands at 1 k-point) and 3.4 min (48 k-points, bands at 3 k-points) on 16 vCPUs (Intel Xeon).", "HSE06+SOC single point with band energies (11 atoms, 16 k-points, bands at 1 k-point): 5.7 min on 16 vCPUs (Intel Xeon).", "Together these used 2.7 vCPU-hours."]}}